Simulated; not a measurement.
{"material": "amorphous La₀.₉Al₀.₁O₀.₉₁N₀.₃₉ on Si", "family": "amorphous insulators on silicon, germanium and other cubic channels", "design": {"channel": "Si", "host": "La", "guest": "Al", "share": 0.1, "nitrogen": 0.3}, "what": "one cell of amorphous La₀.₉Al₀.₁O₀.₉₁N₀.₃₉", "formula": "Al4La36N16O36", "method": "Quenched from the melt with the learned potential PET-MAD, which also gave the vibrations, and relaxed with its cell in r²SCAN (our DFT code). The gap with vibrations is from one snapshot, so its difference from the gap at rest is noisy. A gap is at Γ. It passes over one filled level for every 20 anions, and up to as many empty ones that are spread over fewer than ten atoms. The optical permittivity is from r²SCAN in VASP.", "check_against_measurements": {"summary": "This method failed its check, against internal photoemission from one group on 12 channels and photoemission from seven groups on silicon. Between channels, a change in the insulator's conduction edge over the channel's valence edge was 0.68 eV off (root mean square), where 0.5 was allowed and predicting no change gives 0.70. A change of insulator was 0.69 eV off for electrons, against 0.64, and 0.87 for holes, against 0.92. Without silica, both were about twice as far off as predicting no change. Against internal photoemission, the conduction edges of insulators other than silica lay 0.5 eV too low on silicon, on average, and 0.5 eV too high on germanium. Barriers for holes were 0.7 eV too high on average, and Al₂O₃'s and HfO₂'s on silicon 0.9 to 2.3 eV too high. Nine of the alloy channels weren't compared, SiGe among them. The channel's gap, which the barrier for electrons subtracts, is unchecked, as are the density, the permittivity and the bonds.", "properties": {}}, "caveats": ["By our own rule, a cell is partly crystallised if its cations' strongest Bragg peak is over half a perfect crystal's. Glassy ones have 0.15 to 0.4 of it, and some lie between.", "The hybrid's gaps of these glasses can miss those of real films by about 2 eV either way. Silica's is 9.9 eV against a measured 8.9 (Afanas'ev and Stesmans, 2000)."], "quench_ps": 13.8, "partly_crystallised": true, "density_g_cm3": 5.764, "optical_permittivity_zz": 4.925, "gap_ev": {"r2scan": 2.23, "hse06": 2.979, "dielectric_dependent_pbe0": 3.369, "dielectric_dependent_pbe0_with_vibrations": 3.262}, "cations": {"Al": {"anions_around": 4.0, "median_bond_angstrom": 1.864}, "La": {"anions_around": 5.694, "median_bond_angstrom": 2.464}}, "largest_force_left_ev_angstrom": 0.053, "structure_from_learned_potential": {"lattice_angstrom": [[11.877, 0.0, 0.0], [0.0, 11.877, 0.0], [0.0, 0.0, 11.877]], "sites_fractional": [["La", 0.6329, 0.6319, 0.0297], ["La", 0.6965, 0.0695, 0.6742], ["N", 0.5433, 0.7766, 0.8186], ["N", 0.1652, 0.4776, 0.147], ["La", 0.4907, 0.2495, 0.4395], ["O", 0.048, 0.3327, 0.376], ["La", 0.8267, 0.8807, 0.1586], ["O", 0.678, 0.5267, 0.7545], ["La", 0.0911, 0.946, 0.0773], ["La", 0.0245, 0.8691, 0.432], ["O", 0.1755, 0.2296, 0.6961], ["N", 0.3956, 0.9906, 0.7874], ["La", 0.6513, 0.9256, 0.9227], ["La", 0.9786, 0.2441, 0.7036], ["O", 0.8373, 0.4862, 0.295], ["N", 0.6393, 0.1362, 0.8795], ["O", 0.919, 0.4318, 0.6358], ["Al", 0.5799, 0.8321, 0.4711], ["N", 0.2972, 0.9093, 0.158], ["N", 0.9053, 0.9413, 0.9873], ["La", 0.0077, 0.1732, 0.2482], ["N", 0.6151, 0.6791, 0.512], ["O", 0.0463, 0.162, 0.057], ["N", 0.5845, 0.9137, 0.604], ["N", 0.9714, 0.9729, 0.2598], ["O", 0.4488, 0.8403, 0.3962], ["N", 0.357, 0.5827, 0.3166], ["O", 0.4138, 0.5434, 0.6293], ["La", 0.8636, 0.4962, 0.8353], ["O", 0.9507, 0.1768, 0.5182], ["La", 0.7148, 0.0846, 0.3398], ["La", 0.2998, 0.9674, 0.3581], ["La", 0.3627, 0.1837, 0.1666], ["La", 0.5243, 0.9209, 0.2135], ["La", 0.3655, 0.8763, 0.9664], ["Al", 0.4793, 0.4889, 0.3003], ["N", 0.9452, 0.6695, 0.7848], ["N", 0.4935, 0.1048, 0.3062], ["O", 0.4626, 0.0597, 0.0298], ["La", 0.1502, 0.1895, 0.4921], ["O", 0.3086, 0.3109, 0.4924], ["La", 0.863, 0.3429, 0.4406], ["La", 0.6933, 0.7335, 0.6925], ["O", 0.3083, 0.2867, 0.9958], ["O", 0.2147, 0.1492, 0.2999], ["O", 0.9903, 0.5194, 0.9857], ["O", 0.6775, 0.866, 0.3518], ["O", 0.7624, 0.8975, 0.7646], ["O", 0.1552, 0.8728, 0.8926], ["La", 0.3407, 0.682, 0.4944], ["La", 0.2197, 0.4321, 0.3449], ["O", 0.4729, 0.3187, 0.7261], ["O", 0.3126, 0.6802, 0.9975], ["O", 0.9394, 0.3082, 0.8824], ["O", 0.1866, 0.538, 0.5365], ["O", 0.7851, 0.6842, 0.156], ["N", 0.8151, 0.2346, 0.2742], ["La", 0.8619, 0.1346, 0.9639], ["O", 0.4962, 0.5118, 0.9325], ["Al", 0.4697, 0.8742, 0.7073], ["La", 0.2796, 0.4022, 0.6698], ["O", 0.399, 0.3607, 0.2537], ["La", 0.1146, 0.6582, 0.9212], ["La", 0.6946, 0.3753, 0.191], ["La", 0.3994, 0.6351, 0.8048], ["O", 0.1945, 0.7909, 0.377], ["La", 0.2164, 0.9277, 0.6955], ["O", 0.5503, 0.5344, 0.1739], ["O", 0.564, 0.275, 0.066], ["O", 0.7335, 0.4586, 0.0032], ["La", 0.6077, 0.3653, 0.8763], ["N", 0.5921, 0.4228, 0.3876], ["La", 0.7428, 0.6518, 0.3568], ["N", 0.3414, 0.7852, 0.6719], ["La", 0.2494, 0.7097, 0.2001], ["O", 0.5552, 0.8132, 0.0587], ["O", 0.6725, 0.1815, 0.5107], ["O", 0.2149, 0.4985, 0.8446], ["O", 0.0666, 0.7365, 0.1117], ["La", 0.3615, 0.4713, 0.0706], ["La", 0.586, 0.4878, 0.5809], ["La", 0.4117, 0.1671, 0.8484], ["La", 0.1141, 0.3524, 0.984], ["N", 0.6897, 0.0334, 0.117], ["Al", 0.5974, 0.1326, 0.0375], ["O", 0.8879, 0.0889, 0.7715], ["O", 0.1784, 0.9992, 0.5081], ["O", 0.0521, 0.8251, 0.6243], ["La", 0.0142, 0.6182, 0.5977], ["La", 0.9507, 0.879, 0.7982], ["O", 0.9152, 0.6985, 0.4413], ["La", 0.9694, 0.5678, 0.1678]]}, "structure_after_r2scan": {"lattice_angstrom": [[11.852, 0.204, -0.366], [0.204, 11.921, 0.14], [-0.366, 0.14, 12.064]], "sites_fractional": [["La", 0.6232, 0.6341, 0.0281], ["La", 0.6689, 0.0646, 0.6817], ["N", 0.5485, 0.7599, 0.8236], ["N", 0.1706, 0.4869, 0.1451], ["La", 0.4995, 0.2429, 0.4254], ["O", 0.0594, 0.3288, 0.3677], ["La", 0.8331, 0.8874, 0.1474], ["O", 0.6793, 0.5013, 0.7472], ["La", 0.096, 0.9528, 0.0673], ["La", 0.0293, 0.8619, 0.4359], ["O", 0.1953, 0.2113, 0.6999], ["N", 0.4273, 0.9876, 0.7912], ["La", 0.6202, 0.9322, 0.918], ["La", 0.991, 0.2356, 0.7066], ["O", 0.8437, 0.4944, 0.2885], ["N", 0.6399, 0.147, 0.8917], ["O", 0.9407, 0.4285, 0.6417], ["Al", 0.5831, 0.8246, 0.4746], ["N", 0.2929, 0.9066, 0.1492], ["N", 0.9121, 0.9529, 0.9841], ["La", 0.0055, 0.1669, 0.2544], ["N", 0.6284, 0.672, 0.5135], ["O", 0.0431, 0.1627, 0.0667], ["N", 0.5819, 0.8973, 0.6073], ["N", 0.9351, 0.9849, 0.2918], ["O", 0.4516, 0.8329, 0.3947], ["N", 0.3637, 0.58, 0.3251], ["O", 0.4153, 0.5415, 0.6277], ["La", 0.865, 0.4903, 0.8289], ["O", 0.9735, 0.1895, 0.5232], ["La", 0.7465, 0.0764, 0.3522], ["La", 0.301, 0.9602, 0.3513], ["La", 0.3573, 0.1795, 0.1639], ["La", 0.5359, 0.9245, 0.2178], ["La", 0.3611, 0.8693, 0.9723], ["Al", 0.4839, 0.4866, 0.2989], ["N", 0.929, 0.6764, 0.7822], ["N", 0.4804, 0.0975, 0.3013], ["O", 0.4584, 0.0672, 0.0297], ["La", 0.166, 0.1852, 0.4913], ["O", 0.3207, 0.3074, 0.4928], ["La", 0.8865, 0.3581, 0.4377], ["La", 0.6975, 0.7288, 0.7029], ["O", 0.2909, 0.2963, 0.9904], ["O", 0.2134, 0.1411, 0.2973], ["O", 0.9917, 0.5194, 0.9797], ["O", 0.6786, 0.8633, 0.3652], ["O", 0.7495, 0.8972, 0.7812], ["O", 0.1548, 0.8844, 0.8928], ["La", 0.3401, 0.6818, 0.4907], ["La", 0.225, 0.4334, 0.341], ["O", 0.452, 0.3166, 0.7491], ["O", 0.3075, 0.676, 0.994], ["O", 0.9433, 0.3043, 0.8783], ["O", 0.1888, 0.5368, 0.5191], ["O", 0.7815, 0.6959, 0.1568], ["N", 0.8201, 0.2389, 0.2895], ["La", 0.8504, 0.139, 0.9527], ["O", 0.49, 0.5116, 0.9333], ["Al", 0.473, 0.8643, 0.7087], ["La", 0.2795, 0.4067, 0.6567], ["O", 0.4024, 0.3587, 0.2534], ["La", 0.1084, 0.6613, 0.9186], ["La", 0.697, 0.3766, 0.1945], ["La", 0.3915, 0.6326, 0.7977], ["O", 0.1947, 0.7876, 0.3658], ["La", 0.2166, 0.9305, 0.692], ["O", 0.5437, 0.533, 0.1725], ["O", 0.5593, 0.2788, 0.072], ["O", 0.7385, 0.4655, 0.0087], ["La", 0.6036, 0.3639, 0.8794], ["N", 0.6024, 0.417, 0.3847], ["La", 0.753, 0.6597, 0.361], ["N", 0.3404, 0.79, 0.6689], ["La", 0.2479, 0.7032, 0.197], ["O", 0.5464, 0.8161, 0.0613], ["O", 0.67, 0.1593, 0.5169], ["O", 0.191, 0.5534, 0.7812], ["O", 0.057, 0.7453, 0.1123], ["La", 0.3661, 0.466, 0.0703], ["La", 0.5887, 0.4901, 0.569], ["La", 0.3833, 0.1684, 0.8435], ["La", 0.1001, 0.344, 0.0079], ["N", 0.689, 0.0327, 0.1226], ["Al", 0.5938, 0.1377, 0.0415], ["O", 0.8752, 0.0925, 0.7631], ["O", 0.1864, 0.9921, 0.5028], ["O", 0.0541, 0.8342, 0.6333], ["La", 0.0316, 0.6188, 0.6189], ["La", 0.9403, 0.8889, 0.7972], ["O", 0.9245, 0.6946, 0.4518], ["La", 0.9544, 0.5775, 0.1529]]}, "run_times": ["r²SCAN and HSE06 on the channel's crystal in our DFT code (8 atoms): 26 s on 16 vCPUs (Intel Xeon).", "melt, quench and vibrations of the glass with PET-MAD, 6 runs (92 atoms): 1,644 to 2,955 s each on 4 vCPUs (AMD EPYC).", "r²SCAN relaxation of the glass in our DFT code, 6 runs (92 atoms): 288 to 841 s each on 16 vCPUs (AMD EPYC, Intel Xeon).", "levels of the glass in our DFT code, once with HSE06 and twice with dielectric-dependent PBE0, 6 runs (92 atoms): 302 to 746 s each on 16 vCPUs (AMD EPYC, Intel Xeon).", "melt and quench of the insulator on the channel with PET-MAD, 10 runs (208 atoms): 498 to 1,017 s each on 16 vCPUs (AMD EPYC, Intel Xeon).", "r²SCAN relaxation of the stack in our DFT code, 10 runs (208 atoms): 173 to 416 s each on 16 vCPUs (AMD EPYC, Intel Xeon)."]}